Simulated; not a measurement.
{"formula": "BaSe", "space_group": "Pm-3m", "property": "phonon spectrum", "method": {"name": "harmonic phonons by finite displacements in r²SCAN+rVV10", "program": "Our DFT code for the forces and phonopy 4.13 for the interpolation, with our own scripts for the force constants and sums", "known_error": "In our tests of r²SCAN on insulators without moments, the highest optical frequency at Γ, without any longitudinal shift, was typically 1.3% from the measured one (91 crystals) and the entropy at 298 K 1.2% (62), with nine in ten within about 6 and 4%, but one soft polar mode was 30% too low."}, "notes": ["The force constants are from frozen waves at 14 distinct wavevectors, on a superlattice that is at least 22 Å across.", "The LO–TO splitting is from Born charges and ε∞ found by perturbation theory in our DFT code with r²SCAN.", "The optical frequencies at Γ are without the shift of the longitudinal modes.", "The sums over the modes are given whether or not the crystal survives to each temperature, and leave out anharmonicity and thermal expansion.", "An instability between the calculated wavevectors could be missed, as could a weak one to a uniform strain.", "The Debye temperature is that of a Debye spectrum with the same mean frequency, and can lie far from the usual one, which rests on the sound waves.", "The dispersion's lines are in the reciprocal axes of the conventional cell, and run from Γ up to the wave that doubles the primitive cell. A point with * is interpolated, which is least sure for the lowest branches, and can make a real mode imaginary. At ζ = 0 the longitudinal modes have their shift for that direction.", "The remaining notes are on the crystal's structure and ground state.", "A real form can lie above another if it is made at high pressure or temperature. DFT can also misrank two forms, as r²SCAN puts rutile above anatase, and hcp Co above bcc.", "The gap in r²SCAN+rVV10 is typically 20 to 30% too narrow, by our tests."], "structure": {"cell": {"a": 3.953}, "sites": [["Ba", "1a", 0, 0, 0], ["Se", "1b", 0.5, 0.5, 0.5]], "relaxed_in": "r²SCAN+rVV10", "starting_structure": "a calculated one from the Materials Project"}, "values": {"has_imaginary_modes": false, "highest_frequency_cm-1": 171, "optical_frequencies_at_gamma_cm-1": [87, 87, 87], "highest_longitudinal_frequency_at_gamma_cm-1": 171, "frequencies_at_zone_boundary_cm-1": {"M": [15, 59, 86, 86, 127, 127], "X": [38, 38, 84, 84, 130, 150], "R": [90, 90, 90, 128, 128, 128]}, "dispersion_cm-1": {"(ζ, 0, 0)": {"ζ = 0": [0, 0, 0, 87, 87, 171], "ζ = 1/8*": [15, 15, 45, 87, 87, 170], "ζ = 1/4": [28, 28, 84, 86, 86, 166], "ζ = 3/8*": [36, 36, 84, 84, 114, 158], "ζ = 1/2": [38, 38, 84, 84, 130, 150]}, "(ζ, ζ, 0)": {"ζ = 0": [0, 0, 0, 87, 87, 171], "ζ = 1/8*": [18, 41, 51, 86, 96, 164], "ζ = 1/4": [27, 67, 80, 89, 112, 144], "ζ = 3/8*": [23, 68, 82, 95, 124, 129], "ζ = 1/2": [15, 59, 86, 86, 127, 127]}, "(ζ, ζ, ζ)": {"ζ = 0": [0, 0, 0, 87, 87, 171], "ζ = 1/8": [42, 42, 54, 96, 96, 157], "ζ = 1/4": [68, 68, 81, 112, 112, 129], "ζ = 3/8": [84, 84, 85, 122, 124, 124], "ζ = 1/2": [90, 90, 90, 128, 128, 128]}}, "density_of_states": {"bin_width_cm-1": 10, "percent_of_modes": [0, 1, 3, 6, 5, 5, 5, 9, 16, 12, 8, 8, 10, 5, 4, 2, 1, 0]}, "mean_frequency_cm-1": 91, "mean_frequency_by_element_cm-1": {"Ba": 73, "Se": 109}, "debye_temperature_of_the_mean_frequency_K": 175, "widest_gap_cm-1": 0, "zero_point_energy_meV_per_atom": 16.9, "vibrational_free_energy_meV_per_atom": {"50 K": 15, "100 K": 7, "200 K": -25, "298 K": -69, "600 K": -249, "1000 K": -548}, "vibrational_entropy_J_per_K_mol_atoms": {"50 K": 9.5, "100 K": 22.3, "200 K": 38.2, "298 K": 47.9, "600 K": 65.1, "1000 K": 77.8}, "isochoric_heat_capacity_J_per_K_mol_atoms": {"50 K": 14.6, "100 K": 21.4, "200 K": 24.0, "298 K": 24.5, "600 K": 24.8, "1000 K": 24.9}, "isochoric_specific_heat_at_298_K_J_per_g_K": 0.227, "mean_on_site_force_constant_N_per_m": {"Ba": 50, "Se": 59}, "rms_displacement_along_one_axis_at_298_K_Å": {"Ba": 0.138, "Se": 0.108}, "rms_displacement_along_one_axis_at_0_K_Å": {"Ba": 0.046, "Se": 0.047}}, "measured": ["Measured on BaSe (Fm-3m): highest zone-centre phonon 100 cm⁻¹ (infrared reflection TO mode).", "Measured on BaSe (Fm-3m): standard entropy 89.6 J/(mol K) (298 K).", "Measured on BaSe (B1, Fm-3m): standard entropy 90.8 J/(mol K) (298.15 K).", "Measured on BaSe (cubic, Fm-3m): standard entropy 91 J/(mol K).", "Measured on BaSe (Fm-3m): zone-centre LO phonon 156 cm⁻¹."], "ground_state": {"method": "r²SCAN+rVV10", "program": "our DFT code", "energy_above_hull_meV_per_atom": 154, "magnetic_order": "none"}, "repeats": [{"of": "harmonic phonons", "report": ["VASP repeated the harmonic phonons with r²SCAN+rVV10, on our DFT code's structure, at all its wavevectors. The Born charges and ε∞ are our DFT code's.", "Stability of the harmonic phonons in r²SCAN+rVV10: no mode is imaginary at the wavevectors that were calculated, and the interpolation finds none between them, though it can miss a weak instability to a uniform strain.", "At Γ the optical modes are at 88 (×3) cm⁻¹. That is without the field of a longitudinal wave, with which the highest is 171 cm⁻¹. No mode elsewhere is higher.", "On the zone's boundary, where a wave doubles the cell, the lowest mode at each point is 16 cm⁻¹ at M, 38 cm⁻¹ at X and 90 cm⁻¹ at R. The softest has 100% of its kinetic energy on Ba. Ba moves furthest.", "The spectrum has no gap wider than 6 cm⁻¹.", "The mean frequency is 91 cm⁻¹. By element it is 73 for Ba and 109 for Se. At 298 K the root-mean-square displacement along one axis is 0.137 Å for Ba and 0.108 Å for Se.", "The zero-point energy is 17.0 meV per atom, and the vibrational free energy, with it, is −69 meV per atom at 298 K, −249 at 600 K and −547 at 1000 K. At 298 K the entropy is 47.8 and the heat capacity at constant volume 24.5 J/(K·mol of atoms), which is 98% of 3R. These leave out anharmonicity and thermal expansion.", "For this check both codes moved the atoms by about 0.025 Å, and not the first run's 0.003, so our test by energy that the electrons kept their state is looser. VASP's energy at rest isn't tested, since the codes' energies can't be compared.", "VASP repeated the forces on our DFT code's structure."], "run_times": {"this_calculation": ["Our DFT code, r²SCAN+rVV10 single point, 5 runs: from 14 s (2 atoms, 8×8×8 k-mesh) to 28 s (4 atoms, 256 k-points) on 4 vCPUs (Intel Xeon), summing to 95 s.", "Our DFT code, r²SCAN+rVV10 single point, 13 runs: from 8 s (8 atoms, 128 k-points) to 40 s (16 atoms, 64 k-points) on 16 vCPUs, summing to 4.7 min.", "phonopy, phonon spectrum and thermal properties from given force constants (2 atoms): 1 s on 4 vCPUs (Intel Xeon)."]}}], "notes_on_the_results": {"notes": ["The zone's boundary is listed only where a wave doubles the cell. The softest mode there has 100% of its kinetic energy on Ba. Ba moves furthest.", "The spectrum has no gap wider than 6 cm⁻¹.", "The remaining notes are on the crystal's structure and ground state.", "The crystal lies 154 meV per atom above another structure of this formula, a measured one (COD 9008601) in space group Fm-3m."]}, "run_times": {"this_property": ["Our DFT code, r²SCAN+rVV10 single point, 6 runs: from 7 s (2 atoms, 8×8×8 k-mesh) to 25 s (4 atoms, 256 k-points) on 4 vCPUs (AMD EPYC), summing to 94 s.", "Our DFT code, r²SCAN+rVV10 single point, 13 runs: from 12 s (8 atoms, 128 k-points) to 25 s (16 atoms, 64 k-points) on 16 vCPUs (AMD EPYC), summing to 3.8 min.", "Our DFT code, r²SCAN DFPT permittivity and Born charges with their ground state (2 atoms, 256 k-points, further k-points of its own for the field's response): 13 s on 4 vCPUs (AMD EPYC).", "phonopy, phonon spectrum and thermal properties from given force constants (2 atoms): 2 s on 4 vCPUs (AMD EPYC).", "phonopy, phonon density of states from given force constants (2 atoms): 3 s on 4 vCPUs (AMD EPYC).", "phonopy, phonon dispersion from given force constants (2 atoms): 1 s on 4 vCPUs (AMD EPYC).", "Together these used 68 vCPU-minutes."]}}